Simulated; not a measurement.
{"formula": "AgCrHfS4", "space_group": "P2/m", "property": "electric field gradients and quadrupole couplings", "method": {"name": "r²SCAN", "program": "dft", "known_error": "In our tests on 74 crystals, none a known magnet or with a U, 83 quadrupole couplings lay typically 10% from the measured ones, but small ones can be far off, and in four salts with nearly degenerate d orbitals Fe's Mössbauer splittings were mostly 1.6 to 3 times too large."}, "notes": ["The gradients are for atoms at rest. Vzz is the tensor's principal value of largest size. A coupling is the size of eQVzz/h, for the isotope's tabulated quadrupole moment Q (Stone, IAEA, INDC(NDS)-0833, 2021). A site's number counts its element's sites in the structure's order.", "Spin–orbit coupling is left out, which can move the gradients at and beside Hf. In our tests it moved some heavy elements' by next to nothing, and Bi's in Bi₂Se₃ by over half.", "The gradients are those of the magnetic state, whose order, uneven filling of the orbitals or slight distortion can give a site a gradient or an asymmetry that the structure's symmetry forbids. Where it makes a site's atoms differ, the largest is given. An NQR line leaves out the hyperfine field of that order, which would split it.", "The remaining notes are on the crystal's structure and ground state.", "r²SCAN can choose the wrong magnetic order, or give one to a crystal that really has none."], "caution": "Some of these results are doubtful; see the notes after them.", "values": {"sites": {"Ag": {"Vzz_1e21_V_per_m2": -2.85, "asymmetry": 0.03}, "Cr": {"Vzz_1e21_V_per_m2": 1.03, "asymmetry": 0.47, "isotope": "53Cr", "quadrupole_coupling_size_MHz": 3.74, "highest_NQR_line_MHz": 1.94}, "Hf": {"Vzz_1e21_V_per_m2": -3.35, "asymmetry": 0.23, "isotope": "177Hf", "quadrupole_coupling_size_MHz": 273, "highest_NQR_line_MHz": 58.2}, "S1": {"Vzz_1e21_V_per_m2": -3.69, "asymmetry": 0.91, "Vzz_axis": "along b", "isotope": "33S", "quadrupole_coupling_size_MHz": 6.19, "highest_NQR_line_MHz": 3.5}, "S2": {"Vzz_1e21_V_per_m2": -3.67, "asymmetry": 0.99, "isotope": "33S", "quadrupole_coupling_size_MHz": 6.17, "highest_NQR_line_MHz": 3.55}}}, "structure": {"cell": {"a": 6.148, "b": 3.594, "c": 6.464, "beta": 90.88}, "sites": [["Ag", "1a", 0, 0, 0], ["Cr", "1c", 0, 0, 0.5], ["Hf", "1h", 0.5, 0.5, 0.5], ["S", "2m", 0.3226, 0, 0.2795], ["S", "2n", 0.1581, 0.5, 0.7131]], "relaxed_in": "r²SCAN", "starting_structure": "a calculated one from the Materials Project"}, "ground_state": {"method": "r²SCAN", "program": "dft", "energy_above_hull_meV_per_atom": 24, "magnetic_order": "antiferromagnetic"}, "notes_on_the_results": {"notes": ["By Löwdin's projections, S1's p orbital along the axis of Vzz holds 1.60 electrons, and the two across it 1.55 each on average; S2's p orbital along the axis of Vzz holds 1.62 electrons, and the two across it 1.57 each on average. These counts move charge from anions to cations, so they compare only between sites with like neighbours, and to about 0.03 electron. In our tests an imbalance of under 0.2 electron followed the gradient poorly.", "Where the asymmetry is near 1, Vzz's sign and axis say little.", "The remaining notes are on the crystal's structure and ground state.", "Another structure of this formula, one from the Materials Project in space group Imma, lies 20 meV per atom below the crystal.", "Without a U, the gap in r²SCAN of a compound with moments on an open d shell can be several times too narrow."]}, "run_times": {"this_property": ["r²SCAN single point with electric field gradients (14 atoms, 126 k-points, spin-polarised): 10 s on 16 vCPUs (AMD EPYC).", "r²SCAN single point (14 atoms, 126 k-points, spin-polarised): 15 s on 16 vCPUs (AMD EPYC).", "Together these used 6.7 vCPU-minutes."]}}